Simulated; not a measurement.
{"formula": "SnS", "space_group": "P2_12_12_1", "property": "lattice thermal conductivity", "of": {"temperature_K": 300}, "method": {"name": "the phonons' Boltzmann equation with three-phonon, four-phonon and isotope scattering, and wave-like tunnelling between branches, on forces from r²SCAN+rVV10", "program": "The DFT code, phono3py 4.13 and FourPhonon 1.3, with our own scripts for the force constants", "known_error": "In our test of r²SCAN near 300 K on 44 crystals that are bonded in three dimensions, it lay typically 13% above single crystals' measured values and 50% above polycrystals', and one in ten was off by a factor of 2."}, "notes": ["The conductivity is a mean over directions, for the perfect lattice as it is at 0 K, whether or not that survives to this temperature.", "The force constants were fitted to the forces in 86 randomly displaced supercells, with Born charges found by perturbation theory with r²SCAN.", "The strongest bonds set the cubic forces' share, which says little of a loosely held atom.", "The carriers' medians are weighted by the heat that each mode carries, and that of the free path needn't be the product of the other two. These medians follow whichever modes still carry the heat, so more scattering can raise them.", "Branches are counted from the lowest at each wavevector.", "The phonons' mesh has 495 wavevectors, and a listed mode's share of the heat is that of all its equivalent wavevectors together. The modes nearest Γ also stand for the longer waves that the mesh misses, so their shares, and those of the lowest frequencies, depend on the mesh.", "Tunnelling between branches is in the conductivity, and is left out of the shares of the heat and of the medians.", "An element's sites are numbered in the order in which the structure lists them.", "Wavevectors q are in the reciprocal axes of the conventional cell.", "The values leave out spin–orbit coupling.", "The remaining notes are on the crystal's structure and ground state.", "The gap in r²SCAN+rVV10 is typically 20 to 30% too narrow, by our tests."], "structure": {"cell": {"a": 5.95, "b": 6.033, "c": 11.292}, "sites": [["Sn", "4a", 0.2139, 0.0031, 0.0282], ["Sn", "4a", 0.2376, 0.4336, 0.7246], ["S", "4a", 0.146, 0.405, 0.9539], ["S", "4a", 0.163, 0.1452, 0.2512]], "relaxed_in": "r²SCAN+rVV10", "starting_structure": "a calculated one from the Alexandria database"}, "values": {"conductivity_W_per_m_K": 1.4, "conductivity_by_axis_W_per_m_K": {"a": 1.7, "b": 1.2, "c": 1.2}, "isotopically_pure_conductivity_W_per_m_K": 1.4, "conductivity_in_100_nm_grains_W_per_m_K": 1.0, "conductivity_by_axis_within_one_100_nm_grain_W_per_m_K": {"a": 1.1, "b": 0.94, "c": 0.95}, "frequency_below_which_heat_is_carried_in_100_nm_grains_cm-1": {"50%": 33, "90%": 101}, "percent_of_heat_by_the_lowest_three_branches_in_100_nm_grains": 65, "lattice_thermal_diffusivity_mm2_per_s": 0.87, "isochoric_heat_capacity_MJ_per_m3_K": 1.55, "heat_carriers": {"median_free_path_nm": 26, "median_speed_km_per_s": 1.6, "median_lifetime_ps": 16, "percent_of_heat_capacity_that_carries_half_the_heat": 0.76}, "frequency_below_which_heat_is_carried_cm-1": {"50%": 26, "90%": 91}, "percent_of_heat_by_frequency_cm-1": {"0 to 20": 26, "20 to 40": 47, "40 to 60": 10, "60 to 80": 5, "80 to 100": 4, "100 to 120": 2, "120 to 140": 0, "140 to 160": 0, "160 to 180": 0, "over 180": 5}, "percent_of_heat_by_branch": {"1": 29, "2": 22, "3": 24, "4": 3, "5": 3, "6": 1, "7 to 48": 18}, "modes_that_carry_the_most_heat": [{"branch": 3, "at": "q = (1/11, 0, 0)", "equivalent_wavevectors": 2, "frequency_cm-1": 18, "speed_km_per_s": 3.5, "lifetime_ps": 88, "percent_of_heat": 5.7}, {"branch": 2, "at": "q = (1/11, 1/9, 0)", "equivalent_wavevectors": 4, "frequency_cm-1": 17, "speed_km_per_s": 2.2, "lifetime_ps": 48, "percent_of_heat": 2.7}, {"branch": 3, "at": "q = (1/11, 1/9, 0)", "equivalent_wavevectors": 4, "frequency_cm-1": 22, "speed_km_per_s": 2.5, "lifetime_ps": 34, "percent_of_heat": 2.4}, {"branch": 3, "at": "q = (1/11, 0, 1/5)", "equivalent_wavevectors": 4, "frequency_cm-1": 24, "speed_km_per_s": 2.9, "lifetime_ps": 27, "percent_of_heat": 2.4}, {"branch": 3, "at": "q = (0, 1/9, 0)", "equivalent_wavevectors": 2, "frequency_cm-1": 20, "speed_km_per_s": 3.1, "lifetime_ps": 36, "percent_of_heat": 2.4}, {"branch": 2, "at": "q = (1/11, 1/9, 1/5)", "equivalent_wavevectors": 8, "frequency_cm-1": 20, "speed_km_per_s": 1.9, "lifetime_ps": 28, "percent_of_heat": 1.9}, {"branch": 2, "at": "q = (1/11, 0, 0)", "equivalent_wavevectors": 2, "frequency_cm-1": 9, "speed_km_per_s": 1.8, "lifetime_ps": 100, "percent_of_heat": 1.7}, {"branch": 1, "at": "q = (1/11, 2/9, 0)", "equivalent_wavevectors": 4, "frequency_cm-1": 20, "speed_km_per_s": 2.8, "lifetime_ps": 26, "percent_of_heat": 1.7}], "heat_capacity_weighted_anharmonic_linewidth_percent_of_frequency": 2.8, "cubic_forces_at_classical_thermal_displacements_percent_of_harmonic": 22, "four_phonon_percent_of_heat_carrying_phonons_scattering": 7, "tunnelling_percent_of_conductivity": 11}, "measured": ["Measured on SnS (Pnma): thermal conductivity 1.23 W/(m K) (polycrystal, 295 K, less the electrons' part, laser flash).", "Measured on SnS (Pnma): thermal conductivity 3.03 W/(m K) (single crystal, 298 K, lattice part, before Se alloying).", "Measured on SnS (Pnma): thermal conductivity 2.42 W/(m K) (single crystal, 300 K, light flash and DSC).", "Measured on SnS (Pnma): thermal conductivity 1.918 W/(m K) (polycrystal, 99% dense, 323 K, total conductivity from thermal diffusivity)."], "ground_state": {"method": "r²SCAN+rVV10", "program": "dft", "energy_above_hull_meV_per_atom": 24, "magnetic_order": "none"}, "notes_on_the_results": {"notes": ["The conductivity would be 6% higher without four-phonon scattering, and 1% higher in the relaxation-time approximation.", "Our own correction for the longest sound waves, which phono3py's mesh samples poorly, gives 12% of the conductivity.", "The grains' walls are taken to scatter every phonon. The conductivity in grains includes 0.15 W/(m K) of tunnelling, which was calculated again with the walls' scattering added to the modes' widths. The values by axis within one grain include tunnelling.", "Tunnelling isn't calculated again for the mean values without four-phonon scattering and with one isotope of each element, but is held at 0.15 W/(m K).", "By the fitted force constants, the lowest optical mode at Γ is 45 cm⁻¹, moving the atoms mostly along b, with 85% of its kinetic energy on Sn (66% on Sn2 and 18% on Sn1) and 15% on S (15% on S2); and the lowest mode of the waves that double the cell, at q = (0, 0, 1/2), is 25 cm⁻¹, with 81% of its kinetic energy on Sn (41% on Sn1 and 40% on Sn2) and 19% on S (10% on S1). Under 40 cm⁻¹ the fit can be off by tens of cm⁻¹, and can hide a weak instability. A mode can be low because its atoms are heavy, so these shares needn't show which atom is held most loosely.", "A separate calculation of its harmonic spectrum, by frozen waves, found no imaginary mode at its own wavevectors.", "The remaining notes are on the crystal's structure and ground state.", "The crystal lies 24 meV per atom above another structure of this formula, a measured one (COD 8104281) in space group Pnma."]}, "run_times": {"this_property": ["Drawing of randomly displaced supercells: 2 s on 4 vCPUs (AMD EPYC).", "r²SCAN+rVV10 single point, 90 runs: from 7 s (48 atoms, 2×2×2 k-mesh) to 77 s (80 atoms, 2×2×2 k-mesh) on 16 vCPUs, summing to 25 min.", "r²SCAN DFPT permittivity and Born charges with their ground state (16 atoms, 48 k-points, 256-point k-mesh for the density and further k-points of its own for the field's response): 2.9 min on 16 vCPUs (Intel Xeon).", "phono3py and FourPhonon, phonon Boltzmann transport with three-phonon scattering and randomly sampled four-phonon processes, after a fit of force constants to given forces (16 atoms, 495 three-phonon q-points): 4.1 min on 16 vCPUs (Intel Xeon).", "Together these used 8.5 vCPU-hours."]}}